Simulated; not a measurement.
{"formula": "K2TlScCl6", "space_group": "R3", "property": "relaxed structure and formation energy", "method": {"name": "r²SCAN+rVV10", "program": "our DFT code"}, "notes": ["A learned potential took the relaxation's first steps, and DFT finished it. No distortion of lower symmetry was looked for, except any that an order of spins or orbitals brings, so the crystal may be unstable against one.", "The values with spin–orbit coupling rest on a further run, with no atom moved. All the others leave it out. In our tests on six compounds, our DFT code and VASP differed by 0.01 eV per atom on average in the coupling's effect on the formation energy.", "The hull is built from a list of measured and predicted phases of these elements, in the same method. Most of those were relaxed by a learned potential and then loosely by DFT, which in a few left the potential's cell as it was.", "In our tests the cohesive energies of 22 transition metals missed by 0.4 eV per atom on average, and a compound carries its elements' errors in proportion.", "Without spin–orbit coupling, which lowers free atoms of Tl, Pb, Bi and Po, the cohesive energy is too high.", "A label such as K1 counts that element's sites, in the structure's order.", "The formation energy is relative to bcc K, hcp Tl, hcp Sc (ferromagnetic in r²SCAN+rVV10, unlike the real metal; the moments lower that metal by about 40 meV per Sc atom) and Cl₂ molecules.", "The gap of a halide in r²SCAN+rVV10 is typically 25 to 35% too narrow, by our tests."], "structure": {"cell": {"a": 7.559, "c": 18.512}, "sites": [["K", "3a", 0, 0, 0], ["K", "3a", 0, 0, 0.4863], ["Tl", "3a", 0, 0, 0.2136], ["Sc", "3a", 0, 0, 0.7042], ["Cl", "9b", 0.0377, 0.4155, 0.4439], ["Cl", "9b", 0.0824, 0.6916, 0.289]], "relaxed_in": "r²SCAN+rVV10", "before_relaxation": {"source": "a calculated one from the Alexandria database", "space_group": "R3", "cell": {"a": 7.614, "c": 19.553}, "sites": [["K", "3a", 0, 0, 0], ["K", "3a", 0, 0, 0.4889], ["Tl", "3a", 0, 0, 0.2109], ["Sc", "3a", 0, 0, 0.7002], ["Cl", "9b", 0.0389, 0.4149, 0.4367], ["Cl", "9b", 0.0842, 0.6945, 0.2878]]}}, "values": {"formation_energy_eV_per_atom": -2.169, "energy_above_hull_meV_per_atom": 49, "cohesive_energy_eV_per_atom": 3.8, "band_gap_eV": 3.74, "gap_is_direct": false, "least_direct_gap_eV": 3.81, "density_g_per_cm3": 2.94, "volume_Å3_per_atom": 30.53, "magnetic_order": "none", "formation_energy_with_spin_orbit_eV_per_atom": -2.151, "band_gap_with_spin_orbit_eV": 3.67, "least_direct_gap_with_spin_orbit_eV": 3.74, "dimensions_of_bonding": 3, "is_polar": true, "nearest_neighbours_Å": {"Sc–Cl": 2.49, "Tl–Cl": 3.04, "K–Cl": 3.06}, "neighbours": {"K1": "6 Cl (3 at 3.06 and 3 at 3.27 Å)", "K2": "6 Cl (3 at 3.11 and 3 at 3.21 Å)", "Tl": "6 Cl (3 at 3.04 and 3 at 3.19 Å) [TlCl₆ octahedron, angles 85 to 101°]", "Sc": "6 Cl (3 at 2.49 and 3 at 2.51 Å) [ScCl₆ octahedron, angles 87 to 93°]", "Cl1": "1 Sc at 2.49 Å, 2 K at 3.11 and 3.27 Å and 1 Tl at 3.19 Å", "Cl2": "1 Sc at 2.51 Å, 1 Tl at 3.04 Å and 2 K at 3.06 and 3.21 Å"}, "shortest_distances_of_other_pairs_Å": {"K–Tl": 3.95}, "lowest_mixture_of_other_formulas": [{"formula": "K3ScCl6", "space_group": "P2_1/c", "share_of_atoms": 0.667, "formation_energy_eV_per_atom": -2.438, "structure_is_from": "the Materials Project"}, {"formula": "Tl3ScCl6", "space_group": "P4_2/m", "share_of_atoms": 0.333, "formation_energy_eV_per_atom": -1.779, "structure_is_by_analogy": true}], "energy_above_that_mixture_meV_per_atom": 49}, "notes_on_the_results": {"notes": ["Through its 6 Cl, Tl shares corners with 6 Sc. Through its 6 Cl, Sc shares corners with 6 Tl. That count leaves out K.", "Another structure of this formula, one from the Materials Project in space group Fm-3m, lies 67 meV per atom above the crystal.", "No moments survive from a start with parallel spins.", "The band gap is indirect, from the zone-boundary point k = (0, 0, 1.5) to the zone-boundary point k = (0.5, 0, 0.5). The least direct gap lies at the zone-boundary point k = (0.5, 0, 0.5). Here k is in the reciprocal axes of the conventional cell."], "on_the_method": {"known_error": "On compounds with a large volume per atom in our tests, it missed measured formation enthalpies by 0.06 eV per atom and volumes by 1.7% on average. Its competing phases and elements may have used any of our builds. Put on one zero, their energies agreed within 0.13 meV per atom in nine of ten, but about one magnetic run in fifty ended in another state."}}, "run_times": {"relaxation_and_ground_state": ["The learned potential PET-MAD, first guess at the structure, which DFT may not use (10 atoms): 11 s on 4 vCPUs (AMD EPYC).", "Our DFT code, r²SCAN+rVV10 single point, 2 runs (10 atoms, 3×3×3 k-mesh): 15 s and 29 s (spin-polarised) on 4 vCPUs (Intel Xeon).", "Our DFT code, r²SCAN+rVV10 relaxation (10 atoms, 3×3×3 k-mesh, 7 steps): 32 s on 4 vCPUs (Intel Xeon).", "Our DFT code, r²SCAN+rVV10 relaxation (10 atoms, 5×5×5 k-mesh, 2 steps): 10 s on 16 vCPUs (Intel Xeon).", "Our DFT code, r²SCAN+rVV10 single point with band energies, 2 runs (10 atoms, 3×3×3 k-mesh): 11 s (bands at 10 k-points) and 29 s (bands at 42 k-points) on 4 vCPUs (Intel Xeon).", "Our DFT code, r²SCAN+rVV10+SOC single point with band energies (10 atoms, 3×3×3 k-mesh, bands at 7 k-points): 11 s on 16 vCPUs (Intel Xeon).", "Together these used 14 vCPU-minutes."]}}